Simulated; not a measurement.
{"formula": "Ag2Au2Zn7", "space_group": "Imm2", "property": "electric field gradients and quadrupole couplings", "method": {"name": "r²SCAN", "program": "dft", "known_error": "These runs use's own PAW data, which differ from the ground state's."}, "notes": ["The gradients are for atoms at rest. Vzz is the tensor's principal value of largest size. A coupling is the size of eQVzz/h, for the isotope's tabulated quadrupole moment Q (Stone, IAEA, INDC(NDS)-0833, 2021). A site's number counts its element's sites in the structure's order.", "Spin–orbit coupling is left out, which can move the gradients at and beside Au. In our tests it moved some heavy elements' by next to nothing, and Bi's in Bi₂Se₃ by over half."], "caution": "Some of these results are doubtful; see the notes after them.", "structure": {"cell": {"a": 4.379, "b": 10.758, "c": 7.312}, "sites": [["Ag", "2a", 0, 0, 0], ["Ag", "2b", 0, 0.5, 0.2526], ["Au", "4d", 0, 0.2264, 0.2685], ["Zn", "2a", 0, 0, 0.375], ["Zn", "4d", 0, 0.1364, 0.6756], ["Zn", "4d", 0, 0.3704, 0.5839], ["Zn", "4d", 0, 0.3447, 0.9509]], "relaxed_in": "r²SCAN", "starting_structure": "a calculated one from the Alexandria database"}, "values": {"sites": {"Ag1": {"Vzz_1e21_V_per_m2": 5.36, "asymmetry": 0.51}, "Ag2": {"Vzz_1e21_V_per_m2": 1.87, "asymmetry": 0.52}, "Au": {"Vzz_1e21_V_per_m2": 10.2, "asymmetry": 0.36, "Vzz_axis": "towards a neighbouring Zn", "isotope": "197Au", "quadrupole_coupling_size_MHz": 135, "highest_NQR_line_MHz": 68.8}, "Zn1": {"Vzz_1e21_V_per_m2": -6.45, "asymmetry": 0.54, "isotope": "67Zn", "quadrupole_coupling_size_MHz": 19.0, "highest_NQR_line_MHz": 5.43}, "Zn2": {"Vzz_1e21_V_per_m2": 3.32, "asymmetry": 0.34, "isotope": "67Zn", "quadrupole_coupling_size_MHz": 9.8, "highest_NQR_line_MHz": 2.88}, "Zn3": {"Vzz_1e21_V_per_m2": 3.24, "asymmetry": 0.96, "isotope": "67Zn", "quadrupole_coupling_size_MHz": 9.55, "highest_NQR_line_MHz": 2.54}, "Zn4": {"Vzz_1e21_V_per_m2": 4.79, "asymmetry": 0.19, "isotope": "67Zn", "quadrupole_coupling_size_MHz": 14.1, "highest_NQR_line_MHz": 4.21}}}, "ground_state": {"method": "r²SCAN", "program": "dft", "energy_above_hull_meV_per_atom": 31, "magnetic_order": "none"}, "notes_on_the_results": {"notes": ["At Au, a coarser mesh of k-points changes the gradient by 9%.", "By Löwdin's projections in the DFT code, Au's d orbitals hold 9.77 electrons, and dxy + dx²−y² − (dxz + dyz)/2 − dz² is −0.03, with z along the axis of Vzz. These counts move charge from anions to cations, so they compare only between sites with like neighbours, and to about 0.03 electron. A positive imbalance makes Vzz more positive, but uneven p orbitals, which aren't counted, often outweigh it.", "The gradient at Au is less sure than the known error says. Those of linear gold(I) were 11 to 38% too small, and those of square-planar gold(III) up to 1.9 mm/s off, most of all where the measured one is near zero.", "At Ag1, Ag2, Zn1, Zn2, Zn3 and Zn4, a coarser mesh of k-points may change the gradient by up to a quarter, or by 0.04 × 10²¹ V/m² where it is small.", "Where the asymmetry is near 1, Vzz's sign and axis say little.", "The remaining notes are on the crystal's structure and ground state.", "The crystal's relaxation moved far from the starting structure."]}, "run_times": {"this_property": ["r²SCAN single point with electric field gradients (11 atoms, 1,080 k-points): 2.5 min on 4 vCPUs (Intel Xeon).", "r²SCAN single point with electric field gradients on a coarser k-mesh as a check (11 atoms, 540 k-points): 76 s on 4 vCPUs (Intel Xeon).", "r²SCAN single point (11 atoms, 540 k-points): 2.1 min on 4 vCPUs (Intel Xeon).", "Together these used 24 vCPU-minutes."]}}